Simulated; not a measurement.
{"formula": "Gd2GeO4(CO3)", "space_group": "P-1", "property": "relaxed structure and formation energy", "method": {"name": "r²SCAN", "program": "dft", "known_error": "On oxides and halides in our tests, it missed measured formation enthalpies by 0.07 eV per atom and volumes by 1% on average. Its competing phases and elements may have used any of our builds. Put on one zero, their energies agreed within 0.13 meV per atom in nine of ten, but about one magnetic run in fifty ended in another state."}, "notes": ["A learned potential took the relaxation's first steps, and DFT finished it. No distortion of lower symmetry was looked for, except any that an order of spins or orbitals brings, so the crystal may be unstable against one.", "The hull is built from a list of measured and predicted phases of these elements, in the same method. Most of those were relaxed by a learned potential and then loosely by DFT, which in a few left the potential's cell as it was.", "A label such as Gd1 counts that element's sites, in the structure's order.", "Our list of phases has no other structure of this formula, so none was compared.", "The gap in r²SCAN is typically 20 to 30% too narrow, by our tests.", "r²SCAN can choose the wrong magnetic order, or give one to a crystal that really has none."], "structure": {"cell": {"a": 6.635, "b": 6.755, "c": 6.827, "alpha": 96.85, "beta": 116.13, "gamma": 92.39}, "sites": [["Gd", "2i", 0.2432, 0.3304, 0.3143], ["Gd", "2i", 0.2508, 0.0877, 0.7984], ["Ge", "2i", 0.2388, 0.8398, 0.2576], ["C", "2i", 0.3059, 0.5896, 0.7696], ["O", "2i", 0.0326, 0.2524, 0.9447], ["O", "2i", 0.1612, 0.7142, 0.7551], ["O", "2i", 0.1626, 0.0244, 0.4156], ["O", "2i", 0.2356, 0.4064, 0.6692], ["O", "2i", 0.3783, 0.6613, 0.4144], ["O", "2i", 0.3929, 0.9788, 0.1595], ["O", "2i", 0.4823, 0.3549, 0.1222]], "relaxed_in": "r²SCAN", "before_relaxation": {"source": "a guess, made by putting other elements into another crystal's structure, and relaxing or resizing it with learned potentials", "space_group": "P-1", "cell": {"a": 6.633, "b": 6.772, "c": 6.83, "alpha": 96.5, "beta": 116.29, "gamma": 92.65}, "sites": [["Gd", "2i", 0.2436, 0.3296, 0.3166], ["Gd", "2i", 0.2495, 0.0854, 0.799], ["Ge", "2i", 0.2388, 0.8397, 0.2565], ["C", "2i", 0.3053, 0.5884, 0.7691], ["O", "2i", 0.0344, 0.2477, 0.9482], ["O", "2i", 0.1585, 0.7124, 0.752], ["O", "2i", 0.1659, 0.0235, 0.4172], ["O", "2i", 0.2355, 0.4043, 0.6706], ["O", "2i", 0.3758, 0.6593, 0.413], ["O", "2i", 0.395, 0.977, 0.1582], ["O", "2i", 0.4823, 0.3541, 0.1233]]}}, "values": {"formation_energy_eV_per_atom": -2.716, "energy_above_hull_meV_per_atom": 0, "cohesive_energy_eV_per_atom": 6.3, "band_gap_eV": 4.37, "gap_is_direct": false, "least_direct_gap_eV": 4.38, "density_g_per_cm3": 6.26, "volume_Å3_per_atom": 12.33, "magnetic_order": "antiferromagnetic", "kind_of_order_is_decided_in_this_method": true, "net_moment_μB_per_formula_unit": 0.0, "dimensions_of_bonding": 3, "is_polar": false, "nearest_neighbours_Å": {"C–O": 1.28, "Ge–O": 1.73, "Gd–O": 2.26}, "neighbours": {"Gd1": "8 O (7 at 2.26 to 2.51 and 1 at 2.87 Å)", "Gd2": "8 O at 2.32 to 2.52 Å", "Ge": "4 O (1 at 1.73, 2 at 1.75 and 1 at 1.79 Å) [GeO₄ tetrahedron, angles 98 to 116°]", "C": "3 O (2 at 1.28 and 1 at 1.30 Å)", "O1 and O5": "1 Ge at 1.73 to 1.75 Å and 2 Gd at 2.26 to 2.37 Å", "O2, O4 and O7": "1 C at 1.28 to 1.30 Å and 2 Gd at 2.41 to 2.52 Å", "O3": "1 Ge at 1.79 Å and 3 Gd (1 at 2.37, 1 at 2.39 and 1 at 2.50 Å)", "O6": "1 Ge at 1.75 Å and 3 Gd (1 at 2.32, 1 at 2.44 and 1 at 2.87 Å)"}, "shortest_distances_of_other_pairs_Å": {"Gd–Ge": 3.17, "Gd–Gd": 3.61, "Ge–Ge": 3.9}, "lowest_mixture_of_other_formulas": [{"formula": "Gd2Ge2O7", "space_group": "P4_12_12", "share_of_atoms": 0.5, "formation_energy_eV_per_atom": -2.782, "structure_is_from": "OQMD"}, {"formula": "Gd2(CO3)3", "space_group": "I2_13", "share_of_atoms": 0.318, "formation_energy_eV_per_atom": -2.402, "structure_is_by_analogy": true}, {"formula": "Gd2O2(CO3)", "space_group": "Cmcm", "share_of_atoms": 0.182, "formation_energy_eV_per_atom": -2.99, "structure_is_by_analogy": true}], "energy_above_that_mixture_meV_per_atom": -16}, "notes_on_the_results": {"notes": ["Through its 8 O, Gd1 shares a face with 1 Gd, edges with 3 Gd and 1 Ge, and corners with 1 Gd, 3 Ge and 3 C. Through its 8 O, Gd2 shares a face with 1 Gd, edges with 4 Gd and 1 Ge, and corners with 1 Gd, 3 Ge and 3 C. Through its 4 O, Ge shares edges with 2 Gd, and corners with 6 Gd. Through its 3 O, C shares corners with 6 Gd.", "The formation energy is relative to ferromagnetic hcp Gd, diamond Ge, graphite and O₂ molecules.", "The Gd₂Ge₂O₇ in the mixture lies 8 meV per atom below a measured form, which is in space group P1 (COD 1528084).", "The relaxed crystal is itself among the listed phases, one built by analogy with a form of Y₂SiCO₇.", "The band gap is indirect, from Γ to the zone-boundary point k = (0, 0.5, −0.5). The least direct gap lies at Γ. Here k is in the reciprocal axes of the conventional cell."]}, "run_times": {"relaxation_and_ground_state": ["The learned potential PET-OMat, first guess at the structure, which DFT may not use (22 atoms): 13 s on 4 vCPUs (AMD EPYC).", "r²SCAN single point, 43 runs (spin-polarised): from 7 s (22 atoms, 48 k-points, light settings) to 35 s (22 atoms, 168 k-points) on 16 vCPUs, summing to 11 min.", "r²SCAN relaxation (22 atoms, 48 k-points, spin-polarised, 6 steps): 20 s on 16 vCPUs (AMD EPYC).", "r²SCAN single point with band energies, 2 runs (22 atoms, 168 k-points, spin-polarised): 52 s (bands at 52 k-points) and 56 s (bands at 143 k-points) on 16 vCPUs (AMD EPYC).", "Together these used 3.5 vCPU-hours."]}}